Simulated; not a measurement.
{"material": "amorphous Hf₈₁Y₁₂Ti₇ oxide", "family": "amorphous high-κ oxides", "design": {"base": "Hf", "second": "Y", "second_percent": 12, "third": "Ti", "third_percent": 7, "fourth": null, "fourth_percent": 0, "nitrogen": 0}, "nominal_atomic_percent": {"Hf": 27.55, "O": 65.99, "Ti": 2.38, "Y": 4.08}, "method": "One cell of this glass, which learned potentials quenched from the melt and DFT then relaxed. One cell's values scatter about the glass's. Springs kept the hot anions from pairing. So fast a quench leaves more disorder than a real glass has, and the composition may really crystallise or unmix. VASP then calculated the cells in r²SCAN+rVV10 at one k-point, without spin. A cell counts as relaxed if no force is over 0.15 eV/Å. A learned potential proposes how the ions follow a strain or a field, and directions in which it slides are pinned. That can leave one cell's modulus a fifth too high. The moduli are Voigt's averages, an upper bound. Neighbours are counted within 1.32 times the cation's usual distance to its three nearest anions, and their means are over the cations. The mean bond length averages each kind of bond's median. The formation energy is from the elements' crystals and molecules, whose runs had their own cutoff and k-meshes, with no correction. The electrons' responses are plain r²SCAN's. The spectrum is of independent electrons on a finer mesh, with the empty bands raised by HSE06's shift. Tauc's line is fitted where α is 30,000 to 200,000 per cm, and no gap is given where it ends well below the cells' lowest transitions. The index is at 633 nm, from ε∞ in a finite field, with that spectrum's dispersion.", "check_against_measurements": {"summary": "Against measurements on dense films and bulk glasses of oxides and oxynitrides, this method's mean error, and its root-mean-square error in a change, were: density 1% low and 5% (45 cases); Young's modulus 18% low and 21% (29 cases); index 1% high and 3% (34 cases); dielectric constant κ 3% low and 37% (76 cases); Tauc gap 13% low and 23% (31 cases, and 1 with no value). Over amorphous materials of all sorts, they were 1% high and 2% for 50 bond lengths, and 1% high and 13% for 53 coordination numbers. No formation energy or thermal conductivity was compared.", "properties": {"density": {"bar": "met", "least_change_taken_as_resolved": "12%"}, "Young's modulus": {"bar": "missed, with an error in a change of 21% (23% among films), against a bar of 11% and 64% for predicting no change", "least_change_taken_as_resolved": "26%"}, "refractive index": {"bar": "missed, with an error in a change of 4.1% among films, against a bar of 3.5% and 19% for predicting no change", "least_change_taken_as_resolved": "7%"}, "dielectric constant κ": {"bar": "missed, with an error in a change of 37% (45% among films), against a bar of 15% and 90% for predicting no change", "least_change_taken_as_resolved": "57%"}, "Tauc gap": {"bar": "missed, with an error in a change of 23%, against a bar of 9% and 39% for predicting no change", "least_change_taken_as_resolved": "26%"}, "mean bond length": {"bar": "missed, with an error in a change of 2.7% among films, against a bar of 2% and 22% for predicting no change", "least_change_taken_as_resolved": "4%"}, "mean coordination number": {"bar": "missed, with an error in a change of 13% (15% among films), against a bar of 10% and 69% for predicting no change", "least_change_taken_as_resolved": "17%"}}}, "atoms_in_the_cell": {"Hf": 28, "O": 66, "Ti": 2, "Y": 4}, "density_g_per_cm3": 8.661, "youngs_modulus_gpa": 153.518, "mean_coordination": 6.353, "mean_bond_length_angstrom": 2.117, "formation_energy_ev_per_atom": -3.723, "static_dielectric_constant": 18.966, "refractive_index": 2.088, "tauc_gap_ev": 4.733, "bulk_modulus_gpa": 145.767, "shear_modulus_gpa": 57.954, "electronic_dielectric_constant": 4.232, "hse06_gap_between_levels_at_gamma_ev": 4.843, "failures": [], "structure_from_the_learned_potential": {"cubic_cell_side_angstrom": 10.782, "positions_angstrom": {"Hf": [[6.157, 7.206, 0.553], [7.777, 5.398, 8.984], [0.51, 0.73, 2.479], [3.005, 3.671, 3.309], [5.388, 6.072, 3.328], [9.941, 8.91, 4.049], [8.552, 8.678, 9.629], [8.724, 2.939, 0.931], [10.595, 0.902, 9.88], [5.858, 1.993, 2.719], [5.033, 4.081, 0.582], [2.369, 6.185, 1.162], [3.067, 0.113, 3.995], [8.525, 5.793, 3.619], [2.185, 8.104, 8.788], [5.301, 9.138, 8.858], [0.035, 5.415, 9.778], [2.506, 4.288, 6.446], [9.795, 3.109, 7.548], [7.977, 9.199, 6.46], [10.604, 3.444, 4.396], [6.693, 9.742, 2.411], [0.742, 0.021, 6.331], [2.259, 7.013, 4.481], [10.35, 6.755, 6.574], [3.777, 0.141, 0.223], [2.262, 3.19, 10.013], [8.183, 1.058, 4.681]], "O": [[7.63, 8.833, 0.825], [6.628, 2.359, 4.505], [0.374, 5.754, 0.935], [9.196, 6.842, 10.138], [4.321, 4.988, 7.243], [5.374, 2.139, 7.372], [3.086, 8.91, 4.722], [8.949, 4.378, 10.466], [9.014, 2.715, 5.736], [2.803, 4.046, 1.223], [3.943, 1.809, 3.311], [0.656, 3.294, 6.33], [9.208, 4.015, 2.791], [5.312, 0.257, 1.602], [5.241, 0.351, 9.452], [4.466, 9.922, 6.976], [1.409, 2.395, 3.352], [6.749, 7.485, 9.373], [9.408, 7.372, 2.8], [8.789, 7.58, 5.339], [1.513, 7.461, 2.61], [6.769, 5.393, 4.579], [4.136, 2.404, 10.599], [7.783, 3.42, 8.078], [10.49, 1.828, 0.989], [1.838, 6.191, 6.405], [9.941, 1.52, 3.784], [3.347, 5.848, 3.119], [5.157, 10.328, 4.215], [1.002, 10.418, 4.245], [6.775, 5.72, 7.272], [9.18, 8.169, 7.731], [7.311, 9.825, 8.526], [9.678, 5.17, 7.899], [9.693, 10.215, 5.695], [1.871, 1.132, 10.196], [4.488, 6.933, 5.227], [2.707, 3.04, 8.096], [7.447, 0.408, 6.445], [10.229, 9.82, 2.235], [4.47, 6.12, 0.891], [7.584, 0.887, 2.627], [5.659, 8.005, 2.689], [10.207, 9.734, 10.175], [5.094, 4.013, 2.624], [0.264, 3.287, 9.38], [1.909, 7.832, 10.756], [0.551, 6.959, 8.494], [0.515, 7.883, 5.14], [1.352, 9.444, 7.503], [1.543, 4.703, 4.348], [8.681, 1.579, 10.044], [6.241, 5.128, 10.197], [4.084, 7.503, 8.271], [4.975, 8.836, 0.074], [6.686, 2.89, 1.022], [3.912, 3.777, 5.132], [7.863, 9.67, 4.146], [2.114, 5.226, 9.866], [7.03, 5.976, 2.026], [6.201, 8.243, 6.551], [2.449, 0.019, 1.954], [9.851, 5.279, 5.107], [2.542, 0.884, 5.848], [3.204, 9.834, 9.352], [10.508, 1.117, 7.832]], "Ti": [[4.814, 9.025, 5.453], [5.141, 6.524, 7.032]], "Y": [[10.662, 7.985, 1.088], [6.117, 3.726, 6.201], [6.994, 1.305, 8.497], [3.664, 1.038, 7.811]]}}, "structure_relaxed_by_dft": {"cubic_cell_side_angstrom": 10.764, "positions_angstrom": {"Hf": [[6.165, 7.198, 0.557], [7.774, 5.385, 8.977], [0.517, 0.735, 2.472], [2.997, 3.674, 3.299], [5.371, 6.065, 3.315], [9.941, 8.896, 4.034], [8.54, 8.664, 9.595], [8.696, 2.921, 0.949], [10.561, 0.908, 9.867], [5.837, 1.996, 2.707], [5.014, 4.08, 0.569], [2.371, 6.2, 1.164], [3.067, 0.112, 3.989], [8.507, 5.799, 3.633], [2.177, 8.098, 8.752], [5.294, 9.112, 8.846], [0.032, 5.396, 9.765], [2.51, 4.263, 6.449], [9.778, 3.107, 7.518], [7.957, 9.182, 6.437], [10.581, 3.443, 4.38], [6.7, 9.734, 2.392], [0.725, 0.068, 6.309], [2.244, 6.977, 4.485], [10.328, 6.744, 6.573], [3.773, 0.131, 0.223], [2.242, 3.166, 10.02], [8.166, 1.063, 4.665]], "O": [[7.632, 8.823, 0.81], [6.608, 2.355, 4.491], [0.377, 5.755, 0.935], [9.158, 6.815, 10.109], [4.324, 4.967, 7.237], [5.359, 2.133, 7.369], [3.08, 8.889, 4.701], [8.944, 4.352, 10.455], [8.984, 2.72, 5.715], [2.797, 4.049, 1.214], [3.929, 1.817, 3.302], [0.664, 3.248, 6.308], [9.19, 4.011, 2.801], [5.305, 0.255, 1.603], [5.231, 0.343, 9.443], [4.472, 9.904, 6.96], [1.402, 2.406, 3.342], [6.733, 7.478, 9.351], [9.411, 7.356, 2.792], [8.77, 7.562, 5.313], [1.513, 7.467, 2.609], [6.741, 5.388, 4.578], [4.12, 2.378, 10.604], [7.778, 3.408, 8.08], [10.485, 1.846, 0.988], [1.831, 6.171, 6.428], [9.94, 1.504, 3.794], [3.332, 5.841, 3.106], [5.157, 10.318, 4.209], [1.006, 10.401, 4.239], [6.773, 5.707, 7.263], [9.155, 8.144, 7.707], [7.292, 9.802, 8.5], [9.676, 5.155, 7.884], [9.679, 10.186, 5.69], [1.859, 1.102, 10.183], [4.459, 6.905, 5.21], [2.703, 3.025, 8.1], [7.438, 0.411, 6.434], [10.207, 9.817, 2.225], [4.478, 6.113, 0.915], [7.586, 0.903, 2.606], [5.665, 8.0, 2.68], [10.193, 9.717, 10.147], [5.08, 4.012, 2.613], [0.254, 3.261, 9.361], [1.918, 7.826, 10.728], [0.531, 6.965, 8.499], [0.516, 7.856, 5.135], [1.36, 9.463, 7.47], [1.542, 4.718, 4.351], [8.641, 1.552, 10.071], [6.234, 5.126, 10.179], [4.071, 7.489, 8.238], [4.968, 8.824, 0.084], [6.664, 2.906, 1.015], [3.908, 3.771, 5.122], [7.857, 9.662, 4.131], [2.107, 5.205, 9.847], [7.034, 5.978, 2.034], [6.189, 8.211, 6.516], [2.451, 0.027, 1.963], [9.837, 5.264, 5.115], [2.544, 0.902, 5.831], [3.211, 9.803, 9.324], [10.449, 1.114, 7.825]], "Ti": [[4.798, 9.005, 5.434], [5.143, 6.505, 7.01]], "Y": [[10.642, 7.984, 1.073], [6.117, 3.711, 6.192], [6.982, 1.292, 8.495], [3.648, 1.023, 7.802]]}}, "run_times": ["melt and quench on the learned potential PET-MAD-S 1.6 (with VASP's single points, to correct its pressure), 6 runs (97 to 100 atoms): 8,272 to 15,215 s each on 4 vCPUs (AMD EPYC).", "r²SCAN+rVV10 relaxation in VASP, 6 runs (97 to 100 atoms): 273 to 1,147 s each on 16 vCPUs (AMD EPYC, Intel Xeon).", "r²SCAN response to a field in VASP, 4 runs (100 atoms): 1,525 to 2,712 s each on 16 vCPUs (AMD EPYC).", "r²SCAN+rVV10 force constants in VASP, 4 runs (100 atoms): 681 to 1,197 s each on 16 vCPUs (AMD EPYC, Intel Xeon).", "r²SCAN+rVV10 elastic constants in VASP, 6 runs (97 to 100 atoms): 965 to 4,172 s each on 16 vCPUs (AMD EPYC, Intel Xeon).", "HSE06 levels in VASP, 4 runs (100 atoms): 257 to 417 s each on 16 vCPUs (AMD EPYC).", "r²SCAN optical spectrum in VASP, 4 runs (100 atoms): 504 to 1,034 s each on 16 vCPUs (AMD EPYC, Intel Xeon)."]}